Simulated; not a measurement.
{"formula": "SrCa2Au3", "space_group": "P4/mmm", "property": "relaxed structure and formation energy", "method": {"name": "r²SCAN", "program": "dft", "known_error": "On alloys and other crystals with few anions or none in our tests, it missed measured formation enthalpies by 0.05 eV per atom and volumes by 1.5% on average. Its competing phases and elements may have used any of our builds. Put on one zero, their energies agreed within 0.13 meV per atom in nine of ten, but about one magnetic run in fifty ended in another state."}, "notes": ["A learned potential took the relaxation's first steps, and DFT finished it. No distortion of lower symmetry was looked for, except any that an order of spins or orbitals brings, so the crystal may be unstable against one.", "The values with spin–orbit coupling rest on a further run, with no atom moved. All the others leave it out.", "The hull is built from a list of measured and predicted phases of these elements, in the same method. Most of those were relaxed by a learned potential and then loosely by DFT, which in a few left the potential's cell as it was.", "In our tests the cohesive energies of 22 transition metals missed by 0.4 eV per atom on average, and a compound carries its elements' errors in proportion.", "The states at the Fermi level are averaged over about 0.1 eV.", "A label such as Au1 counts that element's sites, in the structure's order.", "The formation energy is relative to fcc Sr (ferromagnetic in r²SCAN, unlike the real metal; the moments lower that metal by about 8 meV per Sr atom), fcc Ca and fcc Au.", "Our list of phases has no other structure of this formula, so none was compared."], "values": {"formation_energy_eV_per_atom": -0.794, "energy_above_hull_meV_per_atom": 49, "cohesive_energy_eV_per_atom": 3.5, "band_gap_eV": 0.0, "states_at_fermi_level_per_eV_per_atom": 0.67, "unenhanced_sommerfeld_coefficient_mJ_per_K2_per_mol_of_atoms": 1.57, "density_g_per_cm3": 8.48, "volume_Å3_per_atom": 24.76, "magnetic_order": "none", "formation_energy_with_spin_orbit_eV_per_atom": -0.795, "band_gap_with_spin_orbit_eV": 0.0, "states_at_fermi_level_with_spin_orbit_per_eV_per_atom": 0.64, "dimensions_of_bonding": 3, "is_polar": false, "nearest_neighbours_Å": {"Ca–Au": 3.1, "Sr–Au": 3.31}, "neighbours": {"Sr": "8 Au at 3.31 Å, 4 Sr at 3.69 Å and 2 Ca at 3.72 Å", "Ca": "8 Au (4 at 3.10 and 4 at 3.14 Å), 5 Ca (1 at 3.51 and 4 at 3.69 Å) and 1 Sr at 3.72 Å", "Au1": "8 Ca at 3.14 Å and 2 Au at 3.43 Å", "Au2": "4 Ca at 3.10 Å, 4 Sr at 3.31 Å and 1 Au at 3.43 Å"}, "lowest_mixture_of_other_formulas": [{"formula": "CaAu", "space_group": "P2_1/m", "share_of_atoms": 0.667, "formation_energy_eV_per_atom": -0.853, "structure_is_by_analogy": true}, {"formula": "SrAu", "space_group": "P2_1/m", "share_of_atoms": 0.333, "formation_energy_eV_per_atom": -0.822, "structure_is_from": "the Materials Project"}], "energy_above_that_mixture_meV_per_atom": 49}, "structure": {"cell": {"a": 3.685, "c": 10.94}, "sites": [["Sr", "1a", 0, 0, 0], ["Ca", "2g", 0, 0, 0.3397], ["Au", "1d", 0.5, 0.5, 0.5], ["Au", "2h", 0.5, 0.5, 0.1864]], "relaxed_in": "r²SCAN", "before_relaxation": {"source": "a calculated one from the Alexandria database", "space_group": "P4/mmm", "cell": {"a": 3.736, "c": 10.945}, "sites": [["Sr", "1a", 0, 0, 0], ["Ca", "2g", 0, 0, 0.34], ["Au", "1d", 0.5, 0.5, 0.5], ["Au", "2h", 0.5, 0.5, 0.1857]]}}, "notes_on_the_results": {"notes": ["No lower state came from starting with parallel or opposed spins."]}, "run_times": {"relaxation_and_ground_state": ["The learned potential PET-MAD, first guess at the structure, which DFT may not use (6 atoms): 10 s on 4 vCPUs (AMD EPYC).", "r²SCAN single point, 12 runs: from 9 s (6 atoms, 200 k-points, light settings) to 35 s (12 atoms, 128 k-points, spin-polarised, light settings) on 4 vCPUs (AMD EPYC), summing to 3.4 min.", "r²SCAN relaxation (6 atoms, 256 k-points, 4 steps): 16 s on 4 vCPUs (AMD EPYC).", "r²SCAN single point with band energies (6 atoms, 288 k-points, bands at 149 k-points): 23 s on 4 vCPUs (AMD EPYC).", "r²SCAN single point with density of states (6 atoms, 128 k-points, 1,024-point k-mesh for the density of states): 16 s on 4 vCPUs (AMD EPYC).", "r²SCAN+SOC single point with density of states (6 atoms, 128 k-points, 1,024-point k-mesh for the density of states): 15 s on 16 vCPUs (AMD EPYC).", "Together these used 22 vCPU-minutes."]}}